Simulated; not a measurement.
{"formula": "FeAlTeO6", "space_group": "P-31c", "property": "electronic permittivity and Born charges", "method": {"name": "HSE06 perturbation theory, with the ions held, on the structure from r²SCAN+U (U = 2.5 eV on Fe), in its magnetic order", "program": "dft", "known_error": "In our tests of HSE06 on 15 magnetic insulators, beside four in which it gave no value or didn't finish, the electronic permittivity was typically 6% from the measured one, and no crystal's mean error was much over 10%, except in two compounds of Eu, whose values were 20 and 51% too high."}, "notes": ["The indices and the reflectance, at normal incidence, hold well below the gap and above the vibrations, and the polarisability is by Clausius and Mossotti's relation. A single permittivity is a mean over directions, and the single index and the reflectance follow from the mean electronic permittivity. The principal indices are listed lowest first, and the birefringence is their spread.", "Tensors have x along a and y in the plane of a and b, and a Born tensor is that of the atom at its site's listed position, with a row for each direction of the field.", "The structure's stability wasn't tested in HSE06.", "The values leave out spin–orbit coupling.", "The remaining notes are on the crystal's structure and ground state.", "In our tests on oxides, the gap in r²SCAN with a U missed measured ones by 0.5 eV on average, and was about as often too wide as too narrow.", "r²SCAN+U can choose the wrong magnetic order, or give one to a crystal that really has none."], "values": {"electronic_permittivity": 4.29, "refractive_index": 2.07, "principal_refractive_indices": [2.058, 2.076, 2.076], "birefringence": 0.018, "reflectance_below_the_gap": 0.121, "electronic_polarisability_Å3_per_formula_unit": 11.5, "electronic_permittivity_tensor": [[4.31, 0, 0], [0, 4.31, 0], [0, 0, 4.24]], "born_charges_e": [{"site": "Fe", "mean": 4.2, "tensor": [[4.06, -0.55, 0], [0.55, 4.06, 0], [0, 0, 4.48]]}, {"site": "Al", "mean": 3.12, "tensor": [[3.41, 0, 0], [0, 3.41, 0], [0, 0, 2.55]]}, {"site": "Te", "mean": 5.5, "tensor": [[5.6, 0, 0], [0, 5.6, 0], [0, 0, 5.28]]}, {"site": "O", "mean": -2.14, "tensor": [[-2.26, 0.18, 0.51], [0.24, -2.09, -0.68], [0.64, -0.69, -2.05]]}]}, "structure": {"cell": {"a": 4.926, "c": 8.771}, "sites": [["Fe", "2b", 0, 0, 0], ["Al", "2c", "1/3", "2/3", 0.25], ["Te", "2d", "2/3", "1/3", 0.25], ["O", "12i", 0.0036, 0.3493, 0.1323]], "relaxed_in": "r²SCAN+U (U = 2.5 eV on Fe)", "starting_structure": "a calculated one from the Alexandria database"}, "ground_state": {"method": "r²SCAN+U", "program": "dft", "energy_above_hull_meV_per_atom": 70, "magnetic_order": "antiferromagnetic"}, "run_times": {"this_property": ["HSE06 single point (18 atoms, 32 k-points, spin-polarised): 52 s on 16 vCPUs (Intel Xeon).", "HSE06 DFPT permittivity and Born charges with their ground state (18 atoms, 32 k-points, further k-points of its own for the field's response, spin-polarised): 3.3 min on 32 vCPUs (Intel Xeon).", "Together these used 2.0 vCPU-hours."]}}